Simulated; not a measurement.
{"formula": "CsMgPuTe3", "space_group": "Cmcm", "property": "magnetic ordering temperature, exchange couplings and magnons", "method": {"name": "r²SCAN+rVV10 fit to collinear orders' energies, with a classical Monte Carlo", "program": "The DFT code and UppASD 6.0.2", "known_error": "Our tests had too few crystals with such spins to give its error."}, "notes": ["The couplings are from the energies of collinear orders, with the relaxed crystal held. 12 runs were made, in cells of up to 24 atoms. The k-meshes have 20 to 40 points.", "The Curie–Weiss temperature is much rougher than an ordering temperature, and can have the wrong sign where couplings compete.", "With the same couplings, quantum spins S would have mean-field and Curie–Weiss temperatures (S + 1)/S times as large as these classical ones.", "The remaining notes are on the crystal's structure and ground state.", "A partly filled 5f shell has several states in r²SCAN, and a calculation can end in one that is up to 0.1 eV per atom above the lowest, with another gap and another ranking of the magnetic orders.", "r²SCAN+rVV10 can choose the wrong magnetic order, or give one to a crystal that really has none."], "caution": "Some of these results are doubtful; see the notes after them.", "structure": {"cell": {"a": 4.594, "b": 16.567, "c": 12.078}, "sites": [["Cs", "4c", 0, 0.256, 0.25], ["Mg", "4c", 0, 0.5394, 0.25], ["Pu", "4a", 0, 0, 0], ["Te", "4c", 0, 0.9396, 0.25], ["Te", "8f", 0, 0.375, 0.5541]], "relaxed_in": "r²SCAN+rVV10", "starting_structure": "a calculated one from the Open Quantum Materials Database"}, "values": {"curie_temperature_K": null}, "ground_state": {"method": "r²SCAN+rVV10", "program": "dft", "energy_above_hull_meV_per_atom": 0, "magnetic_order": "ferromagnetic"}, "notes_on_the_results": {"notes": ["The fit is too poor for any of the figures below to be given as a value. Such a misfit comes from couplings of more than two spins, from orbitals that are filled differently in different orders, or from longer couplings than could be fitted.", "They are fitted to E = −Σ J e·e over pairs of unit vectors, so a positive J favours parallel spins. There are 4 couplings, out to 8.6 Å, which take in those of longer bonds. Of the couplings, 2 are too small to tell from none, and taken as none. The model lacks a coupling between spins two steps apart along a row of neighbours, at 9.2 Å, which no order in a merely doubled cell can show. The fit misses the energies by 2.3 meV per spin, where those energies span 15 meV per spin. The spins are Pu 5.0 μB, by the orders' net moments. Spin–orbit coupling is left out, and the functional describes the f moments of Pu badly, so what follows may be far from the truth.", "The chief couplings in meV, each with the first atom's number of such neighbours: Pu–Pu +3.02 (2 at 6.04 Å), +1.85 (4 at 7.59 Å).", "All of one atom's couplings add up to: Pu +13.5 meV.", "In the model this order is stable against every small turn, so no spiral, canting or other order lies lower.", "In a classical Monte Carlo (UppASD) it orders at 27 K, against 52 K in mean field. In one direction its order has next to no stiffness, since its layers or chains are hardly coupled or since couplings cancel, and a lone layer or chain of such spins never quite orders. So the Monte Carlo's figure is only an estimate: the temperature at which the order spreads across the finite sample that was simulated, or across one of its layers. Whether and where the real crystal orders would depend on its anisotropy and on quantum fluctuations, which are left out. The Curie–Weiss temperature is +52 K for these classical spins.", "Magnons, by UppASD's linear spin-wave theory without anisotropy: their band is 11 meV wide, and some spins twist almost freely, at least in one direction, so no stiffness is given for the long waves.", "The remaining notes are on the crystal's structure and ground state.", "The ground state's moments on plutonium are the spins alone, without the orbital moments that spin–orbit coupling brings. The real moments on plutonium, and their order, may be quite different, or they may vanish.", "The gap depends on the magnetic order: on the k-points of the final runs in r²SCAN+rVV10, an order with opposed spins at +2.6 meV per Pu has a gap about 0.4 eV wider than the given order's.", "In r²SCAN+rVV10, a gap as narrow as this crystal's is often half the real one, or less."]}, "run_times": {"this_property": ["r²SCAN+rVV10 single point, 11 runs (spin-polarised): from 53 s (12 atoms, 40 k-points) to 12 min (24 atoms, 20 k-points) on 16 vCPUs, summing to 39 min.", "r²SCAN+rVV10 single point (12 atoms, 40 k-points, spin-polarised): 8.4 min on 4 vCPUs (Intel Xeon).", "UppASD, classical Heisenberg Monte Carlo temperature scan with the model's ground state and spin waves (2 spins and 6 couplings per cell, supercells of some thousands of spins): 25 s on 16 vCPUs (AMD EPYC).", "Together these used 11 vCPU-hours."]}}